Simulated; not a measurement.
{"formula": "BiSnSe2I", "space_group": "P2_1/m", "property": "Bader charges", "method": {"name": "r²SCAN+rVV10, with Bader's analysis of the density", "program": "our DFT code", "known_error": "In our tests on over 100 crystals, our DFT code's and VASP's mean charges of an element differed by 0.01 e in the median, and by about 0.3 e at most, in perchlorates, where our DFT code's match a calculation with all the electrons."}, "notes": ["A Bader charge is not an oxidation state: in a salt it's usually smaller, and in an alloy it also counts how the atoms share the space.", "Our own script averages the atoms' charges, and gives any maximum of the density on a bond between two like atoms of a non-metal or metalloid to those atoms.", "The values leave out spin–orbit coupling.", "The remaining notes are on the crystal's structure and ground state.", "Without spin–orbit coupling, the gap in r²SCAN+rVV10 of a compound of Pb, Bi or Po can be far wider than the real one, as it is in PbTe and Bi₂Te₃.", "With spin–orbit coupling a gap in r²SCAN+rVV10 is usually too narrow, so it needn't be nearer the real one than the gap without."], "caution": "The crystal's structure or ground state is in some doubt; see the notes after the results.", "values": {"mean_charges_e": {"Bi": 1.16, "Sn": 0.92, "Se": -0.81, "I": -0.46}, "mean_basin_volumes_Å3": {"Bi": 23.7, "Sn": 31.5, "Se": 34.9, "I": 49.4}}, "structure": {"cell": {"a": 9.086, "b": 4.126, "c": 10.384, "beta": 105.73}, "sites": [["Bi", "2e", 0.0556, 0.25, 0.1749], ["Sn", "2e", 0.5236, 0.25, 0.6881], ["Se", "2e", 0.3316, 0.25, 0.4057], ["Se", "2e", 0.796, 0.25, 0.937], ["I", "2e", 0.1037, 0.25, 0.6803]], "relaxed_in": "r²SCAN+rVV10", "starting_structure": "a calculated one from the Alexandria database"}, "ground_state": {"method": "r²SCAN+rVV10", "program": "our DFT code", "energy_above_hull_meV_per_atom": 89, "magnetic_order": "none"}, "notes_on_the_results": {"notes": ["The basins leave out 7% of the cell, where the density is under 0.001 electrons per bohr³.", "The remaining notes are on the crystal's structure and ground state.", "The crystal's relaxation moved far from the starting structure."]}, "run_times": {"this_property": ["Our DFT code, r²SCAN+rVV10 single point with Bader charges (10 atoms, 120 k-points): 24 s on 16 vCPUs (Intel Xeon)."]}}